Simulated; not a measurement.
{"formula": "Al5As2PSe3", "space_group": "Pmm2", "property": "Bader charges", "method": {"name": "r²SCAN, with Bader's analysis of the density", "program": "our DFT code", "known_error": "In our tests on over 100 crystals, our DFT code's and VASP's mean charges of an element differed by 0.01 e in the median, and by about 0.3 e at most, in perchlorates, where our DFT code's match a calculation with all the electrons."}, "notes": ["Sites are numbered by element in the order of the structure's list, and are given only where an element's atoms differ by 0.05 e or more.", "A Bader charge is not an oxidation state: in a salt it's usually smaller, and in an alloy it also counts how the atoms share the space.", "Our own script averages the atoms' charges, and gives any maximum of the density on a bond between two like atoms of a non-metal or metalloid to those atoms.", "The remaining notes are on the crystal's structure and ground state.", "The gap in r²SCAN is typically 20 to 30% too narrow, by our tests."], "structure": {"cell": {"a": 3.923, "b": 11.793, "c": 5.609}, "sites": [["Al", "1a", 0, 0, 0], ["Al", "2g", 0, 0.3412, 0.0043], ["Al", "2h", 0.5, 0.1637, 0.5115], ["As", "2g", 0, 0.1695, 0.2539], ["P", "1c", 0.5, 0, 0.7572], ["Se", "1b", 0, 0.5, 0.2478], ["Se", "2h", 0.5, 0.3379, 0.7401]], "relaxed_in": "r²SCAN", "starting_structure": "a calculated one, made by putting other elements into a structure from the Materials Project or the Crystallography Open Database and relaxing it with the learned potential PET-OMat"}, "values": {"mean_charges_e": {"Al": 2.16, "As": -2.09, "P": -2.19, "Se": -1.48}, "charges_of_unlike_sites_e": {"Al1": 2.13, "Al2": 2.18, "Al3": 2.15, "Se1": -1.42, "Se2": -1.5}, "mean_basin_volumes_Å3": {"Al": 6.7, "As": 37.8, "P": 35.7, "Se": 38.2}}, "ground_state": {"method": "r²SCAN", "program": "our DFT code", "energy_above_hull_meV_per_atom": 6, "magnetic_order": "none"}, "run_times": {"this_property": ["Our DFT code, r²SCAN single point with Bader charges (11 atoms, 140 k-points): 29 s on 4 vCPUs (AMD EPYC)."]}}